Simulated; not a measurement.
{"series": "Reduction of V(V) with 2 × fluoride, at a net charge of q, to V(IV), with a proton for each electron", "what_changes": "the net charge q, by protons", "about": "These values are gathered from the members' own records, and the series may have further members that aren't given here. A pair of members is compared in the methods that have both. The methods disagree on it if two put it in opposite orders, each by more than any stated margin, and it's otherwise too close to tell if one is within that margin. Signs are counted likewise. A percentage is null where the mean size is within the margin. Agreement between methods doesn't show that they're right.", "quantities": [{"quantity": "standard potential against the hydrogen electrode, in V, with 12 outer waters", "methods_and_checks": ["Single points in def2-TZVPD and SMD water, with any CCSD(T) in a local approximation (DLPNO) and near its basis limit, on B3LYP-D4's structures and vibrations of the lowest forms that a learned potential proposed, at 25 °C. Any CCSD(T) has ωB97M-V's outer waters. All methods share their arrangements, which scatter by about 6 kJ/mol a solute, so small differences between members may be chance. Against 76 potentials that were measured, or follow from measured constants, ωB97M-V's values with 12 outer waters were 0.20 V off on average (34% of their mean size), with a mean error of +0.12. The other methods' average misses were: PBE0-D3(BJ) 0.19, r²SCAN-D4 0.31, CCSD(T) 0.08 (on 12). Between like-charged cases that differ only in the ion or the ligand, the 104 changes were off by 35% of their measured mean size, and 96% of the 83 of 0.2 V or more had the right sign. Within one oxidation state, the 46 changes were off by 14% of their measured mean size, and 100% of the 35 of 0.2 V or more had the right sign. The check of ωB97M-V, whose marks were 0.3 V, 50% and 85%, was passed."], "members": [{"member": "q = +1", "note": "[VOF₂(H₂O)₃]⁺ + H⁺ + e⁻ ⇌ [VF₂(OH)(H₂O)₃]⁺.", "ωB97M-V": 1.09, "PBE0-D3(BJ)": 0.91, "r²SCAN-D4": 0.37}, {"member": "q = 0", "note": "[VOF₂(OH)(H₂O)₂] + H⁺ + e⁻ ⇌ [VOF₂(H₂O)₃]. Its record lists a doubt.", "ωB97M-V": 1.4, "PBE0-D3(BJ)": 1.25, "r²SCAN-D4": 0.61}, {"member": "q = −1", "note": "[VO₂F₂]⁻ + H₂O + H⁺ + e⁻ ⇌ [VOF₂(OH)(H₂O)]⁻.", "ωB97M-V": 1.15, "PBE0-D3(BJ)": 0.94, "r²SCAN-D4": 0.51}, {"member": "q = −2", "note": "[VO₂F₂(OH)]²⁻ + H⁺ + e⁻ ⇌ [VOF₂(OH)₂]²⁻.", "ωB97M-V": 1.02, "PBE0-D3(BJ)": 0.9, "r²SCAN-D4": 0.28}], "agreement": {"margin": 0.05, "all methods": {"on_each_member's_sign": {"agree": 4, "disagree": 0}, "on_each_pair's_order": {"agree": 3, "disagree": 0, "too_close_to_tell": 3}}, "PBE0-D3(BJ) against ωB97M-V": {"on_each_member's_sign": {"agree": 4, "disagree": 0}, "on_each_pair's_order": {"agree": 3, "disagree": 0, "too_close_to_tell": 3}, "mean_difference": -0.165, "mean_absolute_difference_as_percent_of_the_mean_size": 14.2, "mean_absolute_difference_in_changes_between_members_as_percent_of_their_mean_size": 25.0}, "r²SCAN-D4 against ωB97M-V": {"on_each_member's_sign": {"agree": 4, "disagree": 0}, "on_each_pair's_order": {"agree": 6, "disagree": 0}, "mean_difference": -0.722, "mean_absolute_difference_as_percent_of_the_mean_size": 62.0, "mean_absolute_difference_in_changes_between_members_as_percent_of_their_mean_size": 39.2}}}, {"quantity": "standard potential against the hydrogen electrode, in V, with no outer waters", "methods_and_checks": ["Single points in def2-TZVPD and SMD water, with any CCSD(T) in a local approximation (DLPNO) and near its basis limit, on B3LYP-D4's structures and vibrations of the lowest forms that a learned potential proposed, at 25 °C. Each species' form was chosen by ωB97M-V, allowing for outer waters, and so needn't be its lowest without them, or in another method. Against 76 potentials that were measured, or follow from measured constants, ωB97M-V's values with no outer waters were 0.47 V off on average (83% of their mean size), with a mean error of +0.43. The other methods' average misses were: PBE0-D3(BJ) 0.36, r²SCAN-D4 0.27, LC-ωPBE-D3(BJ) 0.44, CCSD(T) 0.29 (on 12). Between like-charged cases that differ only in the ion or the ligand, the 104 changes were off by 29% of their measured mean size, and 99% of the 83 of 0.2 V or more had the right sign. Within one oxidation state, the 46 changes were off by 18% of their measured mean size, and 100% of the 35 of 0.2 V or more had the right sign. The check of ωB97M-V, whose marks were 0.3 V, 50% and 85%, was missed."], "members": [{"member": "q = +1", "note": "[VOF₂(H₂O)₃]⁺ + H⁺ + e⁻ ⇌ [VF₂(OH)(H₂O)₃]⁺.", "ωB97M-V": 1.17, "PBE0-D3(BJ)": 1.08, "r²SCAN-D4": 0.54, "LC-ωPBE-D3(BJ)": 1.11}, {"member": "q = 0", "note": "[VOF₂(OH)(H₂O)₂] + H⁺ + e⁻ ⇌ [VOF₂(H₂O)₃]. Its record lists a doubt.", "ωB97M-V": 1.17, "PBE0-D3(BJ)": 0.98, "r²SCAN-D4": 0.36, "LC-ωPBE-D3(BJ)": 1.17}, {"member": "q = −1", "note": "[VO₂F₂]⁻ + H₂O + H⁺ + e⁻ ⇌ [VOF₂(OH)(H₂O)]⁻.", "ωB97M-V": 0.64, "PBE0-D3(BJ)": 0.43, "r²SCAN-D4": -0.04, "LC-ωPBE-D3(BJ)": 0.56}, {"member": "q = −2", "note": "[VO₂F₂(OH)]²⁻ + H⁺ + e⁻ ⇌ [VOF₂(OH)₂]²⁻.", "ωB97M-V": 0.91, "PBE0-D3(BJ)": 0.75, "r²SCAN-D4": 0.18, "LC-ωPBE-D3(BJ)": 0.9}], "agreement": {"margin": 0.05, "all methods": {"on_each_member's_sign": {"agree": 3, "disagree": 0, "too_close_to_tell": 1}, "on_each_pair's_order": {"agree": 5, "disagree": 1}}, "PBE0-D3(BJ) against ωB97M-V": {"on_each_member's_sign": {"agree": 4, "disagree": 0}, "on_each_pair's_order": {"agree": 5, "disagree": 0, "too_close_to_tell": 1}, "mean_difference": -0.162, "mean_absolute_difference_as_percent_of_the_mean_size": 16.7, "mean_absolute_difference_in_changes_between_members_as_percent_of_their_mean_size": 21.1}, "r²SCAN-D4 against ωB97M-V": {"on_each_member's_sign": {"agree": 3, "disagree": 0, "too_close_to_tell": 1}, "on_each_pair's_order": {"agree": 5, "disagree": 0, "too_close_to_tell": 1}, "mean_difference": -0.712, "mean_absolute_difference_as_percent_of_the_mean_size": 73.3, "mean_absolute_difference_in_changes_between_members_as_percent_of_their_mean_size": 31.9}, "LC-ωPBE-D3(BJ) against ωB97M-V": {"on_each_member's_sign": {"agree": 4, "disagree": 0}, "on_each_pair's_order": {"agree": 5, "disagree": 0, "too_close_to_tell": 1}, "mean_difference": -0.0375, "mean_absolute_difference_as_percent_of_the_mean_size": 3.9, "mean_absolute_difference_in_changes_between_members_as_percent_of_their_mean_size": 15.7}}}]}